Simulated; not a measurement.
{"material": "amorphous Hf₅₄Si₄₆ oxide", "family": "amorphous high-κ oxides", "design": {"base": "Hf", "second": "Si", "second_percent": 46, "third": null, "third_percent": 0, "fourth": null, "fourth_percent": 0, "nitrogen": 0}, "nominal_atomic_percent": {"Hf": 18.0, "O": 66.67, "Si": 15.33}, "method": "The learned potential PET-MAD-S 1.6 cooled 6 melts of about 100 atoms (starting temperature 4200 to 4500 K) at 92 to 99 K/ps, with its pressure corrected to DFT's, to 45% of their starting temperature, and then to 300 K in a few ps. r²SCAN+rVV10 then relaxed each glass's atoms and volume at 0 K. Springs kept the hot anions from pairing. So fast a quench leaves more disorder than a real glass has, and the composition may really crystallise or unmix. VASP then calculated the cells in r²SCAN+rVV10 at one k-point, without spin. A cell counts as relaxed if no force is over 0.15 eV/Å. A learned potential proposes how the ions follow a strain or a field, and directions in which it slides are pinned. That can leave one cell's modulus a fifth too high. The moduli are Voigt's averages, an upper bound. Neighbours are counted within 1.32 times the cation's usual distance to its three nearest anions, and their means are over the cations. The mean bond length averages each kind of bond's median. The formation energy is from the elements' crystals and molecules, whose runs had their own cutoff and k-meshes, with no correction. The electrons' responses are plain r²SCAN's. The spectrum is of independent electrons on a finer mesh, with the empty bands raised by HSE06's shift. Tauc's line is fitted where α is 30,000 to 200,000 per cm, and no gap is given where it ends well below the cells' lowest transitions. The index is at 633 nm, from ε∞ in a finite field, with that spectrum's dispersion.", "check_against_measurements": {"summary": "Against measurements on dense films and bulk glasses of oxides and oxynitrides, this method's mean error, and its root-mean-square error in a change, were: density 1% low and 5% (45 cases); Young's modulus 18% low and 21% (29 cases); index 1% high and 3% (34 cases); dielectric constant κ 3% low and 37% (76 cases); Tauc gap 13% low and 23% (31 cases, and 1 with no value). Over amorphous materials of all sorts, they were 1% high and 2% for 50 bond lengths, and 1% high and 13% for 53 coordination numbers. No formation energy or thermal conductivity was compared.", "properties": {"density": {"bar": "met", "least_change_taken_as_resolved": "12%"}, "Young's modulus": {"bar": "missed, with an error in a change of 21% (23% among films), against a bar of 11% and 64% for predicting no change", "least_change_taken_as_resolved": "26%"}, "refractive index": {"bar": "missed, with an error in a change of 4.1% among films, against a bar of 3.5% and 19% for predicting no change", "least_change_taken_as_resolved": "7%"}, "dielectric constant κ": {"bar": "missed, with an error in a change of 37% (45% among films), against a bar of 15% and 90% for predicting no change", "least_change_taken_as_resolved": "57%"}, "Tauc gap": {"bar": "missed, with an error in a change of 23%, against a bar of 9% and 39% for predicting no change", "least_change_taken_as_resolved": "26%"}, "mean bond length": {"bar": "missed, with an error in a change of 2.7% among films, against a bar of 2% and 22% for predicting no change", "least_change_taken_as_resolved": "4%"}, "mean coordination number": {"bar": "missed, with an error in a change of 13% (15% among films), against a bar of 10% and 69% for predicting no change", "least_change_taken_as_resolved": "17%"}}}, "density_g_per_cm3": {"mean": 5.881, "standard_error": 0.085, "cells": 6}, "youngs_modulus_gpa": {"mean": 97.532, "standard_error": 4.2, "cells": 6}, "refractive_index": {"mean": 1.796, "standard_error": 0.013, "cells": 4}, "static_dielectric_constant": {"mean": 9.796, "standard_error": 0.224, "cells": 4}, "tauc_gap_ev": {"mean": 5.849, "standard_error": 0.08, "cells": 4}, "mean_coordination": {"mean": 5.11, "standard_error": 0.044, "cells": 6}, "mean_bond_length_angstrom": {"mean": 1.927, "standard_error": 0.004, "cells": 6}, "formation_energy_ev_per_atom": {"mean": -3.324, "standard_error": 0.008, "cells": 6}, "reuss_lower_bound_on_youngs_modulus_gpa": 86.869, "neighbours": {"Hf": {"O": {"number": 6.028, "median_distance_angstrom": 2.096}}, "O": {"Hf": {"number": 1.628, "median_distance_angstrom": 2.096}, "Si": {"number": 0.928, "median_distance_angstrom": 1.629}}, "Si": {"O": {"number": 4.033, "median_distance_angstrom": 1.629}}}, "spectrum": {"note": "Near and below the gap it includes the defect states that so fast a quench leaves.", "photon_energy_ev": [4.8, 5.3, 5.8, 6.3, 6.8, 7.3, 7.8, 8.3, 8.8], "epsilon_2": [0.0, 0.0, 0.014, 0.174, 0.672, 1.669, 2.604, 3.07, 3.212]}, "notes_on_the_results": {"remarks": ["HSE06's highest filled and lowest empty levels at Γ, which may be a defect's, lie 5.48, 5.78, 5.77, 5.77 eV apart in the cells. It puts the six levels on each side of the gap 1.15 eV further apart, on average, than r²SCAN does.", "Tauc's line is fitted to the cells' mean r²SCAN spectrum of independent electrons, raised by that much, where α is 30,000 to 200,000 cm⁻¹. α first reaches 10,000 cm⁻¹ at 6.10 eV and 100,000 cm⁻¹ at 6.80 eV.", "The cells' own indices are 1.802, 1.793, 1.762, 1.825, and those cells' mean density is 5.873 g/cm³."]}, "run_times": ["melt and quench on the learned potential PET-MAD-S 1.6 (with VASP's single points, to correct its pressure), 4 runs (99 atoms): 6,362 to 6,954 s each on 4 vCPUs (AMD EPYC).", "r²SCAN+rVV10 relaxation in VASP, 6 runs (99 to 102 atoms): 349 to 802 s each on 16 vCPUs (AMD EPYC, Intel Xeon).", "r²SCAN response to a field in VASP, 4 runs (99 to 102 atoms): 686 to 1,959 s each on 16 vCPUs (AMD EPYC, Intel Xeon).", "r²SCAN+rVV10 force constants in VASP, 4 runs (99 to 102 atoms): 441 to 911 s each on 16 vCPUs (AMD EPYC, Intel Xeon).", "r²SCAN+rVV10 elastic constants in VASP, 6 runs (99 to 102 atoms): 809 to 1,372 s each on 16 vCPUs (AMD EPYC, Intel Xeon).", "HSE06 levels in VASP, 4 runs (99 to 102 atoms): 198 to 257 s each on 16 vCPUs (AMD EPYC, Intel Xeon).", "r²SCAN optical spectrum in VASP, 4 runs (99 to 102 atoms): 440 to 832 s each on 16 vCPUs (AMD EPYC, Intel Xeon).", "melt and quench on the learned potential PET-MAD-S 1.6, 2 runs (102 atoms): 4,410 to 4,995 s each on 4 vCPUs (AMD EPYC, Intel Xeon)."]}